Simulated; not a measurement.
{"formula": "CaSi(BO3)2", "space_group": "R-3", "property": "point defect", "of": {"defect": "B vacancy"}, "method": {"name": "r²SCAN supercell at one k-point, searched from several starting structures in PBEsol, corrected for its size, and set against HSE06's band edges", "program": "VASP 6.6.1, with our DFT code for the band edges and the permittivity, and pydefect 0.10.1 for the correction"}, "notes": ["Charges from +3 to −3 were calculated, in a supercell of 110 atoms whose images lie 10.6 Å apart. There, at one mean-value k-point, away from Γ, VASP relaxed 40 defect structures with PBEsol, and then, with r²SCAN, the best at each charge that the defect held. A relaxation stops, often at its first step in the second functional, once it is predicted to gain under 4 meV more in the first or 8 meV in the second, and that gain is counted. One that runs out of steps may have up to 50 meV left. The size correction (after Kumagai and Oba) uses a static permittivity of 7.3 to 9.0 by axis.", "The remaining notes are on the crystal's structure and ground state.", "The gap in r²SCAN is typically 20 to 30% too narrow, by our tests."], "caution": "Some of these results are doubtful; see the notes after them.", "structure": {"cell": {"a": 4.616, "c": 15.314}, "sites": [["Ca", "3a", 0, 0, 0], ["Si", "3b", 0, 0, 0.5], ["B", "6c", 0, 0, 0.2307], ["O", "18f", 0.0102, 0.4048, 0.9016]], "relaxed_in": "r²SCAN", "starting_structure": "a calculated one from the Open Quantum Materials Database"}, "values": {"host_band_gap_eV": 7.85, "stable_charges": [3, 2, 1, -1, -2, -3], "transition_levels": [{"charges": "+3/+2", "above_valence_band_eV": 0.11, "below_conduction_band_eV": 7.74}, {"charges": "+2/+1", "above_valence_band_eV": 1.3, "below_conduction_band_eV": 6.55}, {"charges": "+1/-1", "above_valence_band_eV": 2.99, "below_conduction_band_eV": 4.86}, {"charges": "-1/-2", "above_valence_band_eV": 3.74, "below_conduction_band_eV": 4.11}, {"charges": "-2/-3", "above_valence_band_eV": 4.23, "below_conduction_band_eV": 3.62}], "formation_energy_with_fermi_level_at_valence_band_top_eV": {"+3": 0.24, "+2": 0.35, "+1": 1.65, "0": 4.89, "-1": 7.63, "-2": 11.37, "-3": 15.6}, "formation_energy_with_fermi_level_in_mid_gap_eV": 3.52, "growth_for_these_energies": {"favours_the_defect": "most", "chemical_potentials_from_elements_at_0_K_eV": {"B": -5.0}, "in_equilibrium_with": ["the phases into which the crystal would decompose, in its place", "O₂ gas at 1000 K and 1 bar", "solid CaB₂O₄ from the Materials Project", "solid CaSi₂B₂O₈ from the Materials Project", "solid Ca₂SiB₂O₇ from the Materials Project"]}, "opposite_growth": {"chemical_potentials_from_elements_at_0_K_eV": {"B": -0.16}, "in_equilibrium_with": ["the phases into which the crystal would decompose, in its place", "solid CaB₂O₄ from the Materials Project", "solid CaSi₂B₂O₈ from the Materials Project", "solid Ca₂SiB₂O₇ from the Materials Project", "solid B₆O from the Materials Project"], "adds_to_formation_energy_eV": 4.84}, "unpaired_electrons": {"+3": 2, "+2": 1, "+1": 0, "-1": 2, "-2": 1, "-3": 0}, "capture_of_a_carrier": {"charge_before": -1, "captures": "electron", "zero_phonon_line_eV": 4.11, "relaxation_energy_eV": 1.05, "mean_phonon_energy_meV": 76, "huang_rhys_factor": 13.9, "classical_barrier_to_nonradiative_capture_eV": 2.22, "emission_peak_if_radiative_eV": 3.06, "emission_width_at_300_K_eV": 0.7}}, "ground_state": {"method": "r²SCAN", "program": "our DFT code", "energy_above_hull_meV_per_atom": 68, "magnetic_order": "none"}, "notes_on_the_results": {"notes": ["Aligned by the mean electrostatic potential, HSE06's valence-band top lies 0.89 eV below r²SCAN's, and its conduction-band bottom 0.22 eV above r²SCAN's, whose gap is 6.74 eV with the supercell's settings. Unless it is said below, a deep level stays put while those edges move, so its depth changes by that edge's shift.", "The level (+1/−1) takes more than one electron at once (negative U), and there the charge 0 lies 0.25 eV higher.", "At a charge of −3, its 3 nearest O (at first 1.37 Å away) move about 0.25 Å outwards. At a charge of −2, with one unpaired electron and 83% of the atoms' spin on two O, its 3 nearest O (at first 1.37 Å away) move about 0.2 Å outwards. At a charge of −1, with two unpaired electrons and 84% of the atoms' spin on three O, its 3 nearest O (at first 1.37 Å away) move about 0.15 Å outwards. At a charge of +1, one O atom nearby moves 1.3 Å, into the empty site, and then has 2 O at 1.43 to 1.48 Å. At a charge of +2, with one unpaired electron and 92% of the atoms' spin on three O, one O atom nearby moves 1.3 Å, into the empty site, and then has 2 O at 1.35 to 1.38 Å.", "These energies put the crystal 68 meV per atom above its competing phases of other formulas, so it is taken as level with them, which narrows the chemical potentials' range or fixes them.", "At a charge of −1 the defect can capture an electron from the conduction-band bottom, which frees 4.11 eV. The atoms then move, by 2.4 amu^½ Å in mass-weighted distance, and give 1.05 eV to phonons, so the emission peaks at 3.06 eV. Of that relaxation, 0.42 eV is the correction for the cell's size, mostly for the ions' polarisation beyond it. The motion and its forces are only those within the cell. By the forces that set off that motion, the phonons' mean energy is 76 meV, and so the Huang–Rhys factor is 14. That makes the band 0.67 eV wide at half its height in the cold, and 0.70 eV at 300 K. The two states' parabolas cross 2.2 eV up, which is the classical barrier to capture without light. Any error in HSE06's gap passes into these energies. Stiff modes rule the phonons' mean energy, so the Huang–Rhys factor is a lower bound. The electron is taken from its band's edge, though by this method it first traps itself in this crystal, by 1.11 eV, which would lower the zero-phonon line by as much. In our tests in GaN, this method's emission peaks were 0.15 to 0.9 eV too low.", "At a charge of +2 at least one starting structure didn't settle, or rearranged the whole cell, and is left out. At a charge of −1 or above, the vacancy's holes can bond the anions around it in many ways. So further starting structures brought those anions together, or moved one towards the empty site. The most promising new structures, if any, were also relaxed in r²SCAN, and count where it finds them clearly lower. A still lower one isn't ruled out. That near the valence-band top, and at so high a charge, (+3/+2) may not lie in the gap at all, given the error of the correction for the cell's size.", "O₂ is taken as no richer than at 1000 K and 1 bar, and all else is at 0 K. With the Fermi level less than 2.65 eV below the conduction-band bottom its energy is below zero, so it would form until it had pushed the Fermi level back. No growth is in equilibrium with so unstable a crystal. Its own atoms' chemical potentials are on average 0.07 eV higher than those that are used, and one element's may be many times that, which would shift the formation energies, but not the levels.", "The size correction reaches 2.3 eV, so the energy at a charge of +3 and −3 is less sure. The level (+3/+2) lies inside r²SCAN's own valence band, and would leave the gap if it moved with that edge to HSE06's. By this method, the last hole at a charge of +3 is bound hardly more deeply, if at all, than one that traps itself in the perfect crystal, which gains 0.94 eV with its self-interaction avoided. So it may belong or pass to the host, and that charge may not be stable. Its structure at a charge of +3 isn't described here, and may differ by bonds that are broken or made. Each charge's spin was chosen at a k-point that splits degenerate levels, and in PBEsol unless another came close there, so a higher one may be the true one. Only the nearest neighbours are listed, so longer bonds may be left out. HSE06 often makes so wide a gap too narrow, by a few tenths of an eV or, in the widest, by over 2 eV, so levels may lie further from one edge or both than is given, and one just inside the true gap may be missed. The edges' error also passes into the formation energies of charged states, and of those with a shallow or localised carrier."], "on_the_method": {"known_error": "This sort of defect wasn't checked systematically, but donors' levels deeper than 0.1 eV were 0.4 eV from measured ones on average, and anion vacancies' 0.6 eV; formation energies were 0.5 eV off for Schottky and Frenkel pairs, nearly all in halides, and a like calculation of neutral oxygen vacancies was 0.8 eV off."}}, "run_times": {"this_property": ["Our DFT code, r²SCAN single point (10 atoms, 100 k-points): 5 s on 4 vCPUs (AMD EPYC).", "Our DFT code, HSE06 single point with band energies (10 atoms, 4×4×4 k-mesh, bands at 2 k-points): 29 s on 16 vCPUs (AMD EPYC).", "Our DFT code, r²SCAN single point with band energies (10 atoms, 200 k-points, bands at 4 k-points): 9 s on 4 vCPUs (AMD EPYC).", "Our DFT code, r²SCAN DFPT Γ-point phonons, permittivity and Born charges with their ground state (10 atoms, 100 k-points, further k-points of its own for the field's response): 13 s on 16 vCPUs (AMD EPYC).", "pydefect, finite-size charge corrections, 43 runs: 2 to 3 s each on 4 vCPUs, summing to 1.8 min.", "Its runs, timed or not, include those on the perfect crystal, and any on an element, but not those behind its hull of competing phases."]}}